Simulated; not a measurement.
{"formula": "CaGaO(BO3)", "space_group": "Ccc2", "property": "lattice thermal conductivity", "of": {"temperature_K": 300}, "method": {"name": "the phonons' Boltzmann equation with three-phonon, four-phonon and isotope scattering, and wave-like tunnelling between branches, on forces from r²SCAN", "program": "The DFT code, phono3py 4.13 and FourPhonon 1.3, with our own scripts for the force constants", "known_error": "In our test of r²SCAN near 300 K on 44 crystals that are bonded in three dimensions, it lay typically 13% above single crystals' measured values and 50% above polycrystals', and one in ten was off by a factor of 2."}, "notes": ["The conductivity is a mean over directions, for the perfect lattice as it is at 0 K, whether or not that survives to this temperature.", "The force constants were fitted to the forces in 70 randomly displaced supercells, with Born charges found by perturbation theory with r²SCAN.", "The strongest bonds set the cubic forces' share, which says little of a loosely held atom.", "The carriers' medians are weighted by the heat that each mode carries, and that of the free path needn't be the product of the other two. These medians follow whichever modes still carry the heat, so more scattering can raise them.", "Branches are counted from the lowest at each wavevector.", "The phonons' mesh has 210 wavevectors, and a listed mode's share of the heat is that of all its equivalent wavevectors together. The modes nearest Γ also stand for the longer waves that the mesh misses, so their shares, and those of the lowest frequencies, depend on the mesh.", "Tunnelling between branches is in the conductivity, and is left out of the shares of the heat and of the medians.", "The grains' walls are taken to scatter every phonon. The values by axis within one grain have the bulk crystal's tunnelling.", "An element's sites are numbered in the order in which the structure lists them.", "Wavevectors q are in the reciprocal axes of the conventional cell. After ≡ comes the shortest equivalent one.", "The remaining notes are on the crystal's structure and ground state.", "The gap in r²SCAN is typically 20 to 30% too narrow, by our tests."], "structure": {"cell": {"a": 8.302, "b": 15.485, "c": 5.846}, "sites": [["Ca", "8d", 0.1421, 0.0909, 0], ["Ga", "8d", 0.0178, 0.2941, 0.2731], ["B", "8d", 0.24, 0.3917, 0.5401], ["O", "8d", 0.0368, 0.2288, 0.0182], ["O", "8d", 0.129, 0.0569, 0.5735], ["O", "8d", 0.1528, 0.3701, 0.7333], ["O", "8d", 0.1971, 0.3641, 0.3229]], "relaxed_in": "r²SCAN", "starting_structure": "a measured one from the Crystallography Open Database"}, "values": {"conductivity_W_per_m_K": 3.5, "conductivity_by_axis_W_per_m_K": {"a": 3.4, "b": 3.1, "c": 4.1}, "isotopically_pure_conductivity_W_per_m_K": 3.5, "conductivity_in_100_nm_grains_W_per_m_K": 2.5, "conductivity_by_axis_within_one_100_nm_grain_W_per_m_K": {"a": 2.3, "b": 2.1, "c": 3.2}, "frequency_below_which_heat_is_carried_in_100_nm_grains_cm-1": {"50%": 59, "90%": 196}, "percent_of_heat_by_the_lowest_three_branches_in_100_nm_grains": 69, "lattice_thermal_diffusivity_mm2_per_s": 1.7, "isochoric_heat_capacity_MJ_per_m3_K": 2.08, "heat_carriers": {"median_free_path_nm": 39, "median_speed_km_per_s": 2.9, "median_lifetime_ps": 11, "percent_of_heat_capacity_that_carries_half_the_heat": 0.67}, "frequency_below_which_heat_is_carried_cm-1": {"50%": 51, "90%": 151}, "percent_of_heat_by_frequency_cm-1": {"0 to 25": 10, "25 to 50": 38, "50 to 75": 28, "75 to 100": 7, "100 to 125": 3, "125 to 150": 3, "150 to 175": 2, "175 to 200": 1, "200 to 225": 1, "225 to 250": 1, "over 250": 4}, "percent_of_heat_by_branch": {"1": 32, "2": 33, "3": 14, "4": 2, "5": 2, "6": 2, "7 to 84": 16}, "modes_that_carry_the_most_heat": [{"branch": 2, "at": "q = (0, 1/3, 0)", "equivalent_wavevectors": 2, "frequency_cm-1": 22, "speed_km_per_s": 3.2, "lifetime_ps": 77, "percent_of_heat": 4.4}, {"branch": 2, "at": "q = (1/5, 0, 0)", "equivalent_wavevectors": 2, "frequency_cm-1": 26, "speed_km_per_s": 3.2, "lifetime_ps": 55, "percent_of_heat": 3.8}, {"branch": 1, "at": "q = (1/5, 0, 0)", "equivalent_wavevectors": 2, "frequency_cm-1": 23, "speed_km_per_s": 2.9, "lifetime_ps": 61, "percent_of_heat": 3.5}, {"branch": 1, "at": "q = (1/5, 1/3, 1/7)", "equivalent_wavevectors": 8, "frequency_cm-1": 34, "speed_km_per_s": 2.8, "lifetime_ps": 19, "percent_of_heat": 3.0}, {"branch": 1, "at": "q = (1/5, 1/3, 0)", "equivalent_wavevectors": 4, "frequency_cm-1": 26, "speed_km_per_s": 2.5, "lifetime_ps": 42, "percent_of_heat": 2.9}, {"branch": 2, "at": "q = (1/5, 1/3, 1/7)", "equivalent_wavevectors": 8, "frequency_cm-1": 48, "speed_km_per_s": 3.2, "lifetime_ps": 14, "percent_of_heat": 2.8}, {"branch": 2, "at": "q = (1/5, 0, 1/7)", "equivalent_wavevectors": 4, "frequency_cm-1": 38, "speed_km_per_s": 3.2, "lifetime_ps": 24, "percent_of_heat": 2.7}, {"branch": 2, "at": "q = (0, 1/3, 1/7)", "equivalent_wavevectors": 4, "frequency_cm-1": 40, "speed_km_per_s": 3.5, "lifetime_ps": 20, "percent_of_heat": 2.6}], "heat_capacity_weighted_anharmonic_linewidth_percent_of_frequency": 2.5, "cubic_forces_at_classical_thermal_displacements_percent_of_harmonic": 14, "four_phonon_percent_of_heat_carrying_phonons_scattering": 15, "tunnelling_percent_of_conductivity": 13}, "ground_state": {"method": "r²SCAN", "program": "dft", "energy_above_hull_meV_per_atom": 10, "magnetic_order": "none"}, "notes_on_the_results": {"notes": ["The conductivity would be 16% higher without four-phonon scattering, and unchanged in the relaxation-time approximation.", "Our own correction for the longest sound waves, which phono3py's mesh samples poorly, gives 16% of the conductivity.", "Tunnelling isn't calculated again for the mean values without four-phonon scattering, with one isotope of each element and in grains, but is held at 0.47 W/(m K).", "By the fitted force constants, the lowest optical mode at Γ is 72 cm⁻¹, moving the atoms mostly along c, with 57% of its kinetic energy on Ga, 29% on O (12% on O1) and 10% on Ca; and the lowest mode of the waves that double the cell, at the zone-boundary point q = (1, 0, 0) ≡ (0, 1, 0), is 39 cm⁻¹, moving the atoms mostly along c, with 39% of its kinetic energy on O (13% on O2), 35% on Ga and 19% on Ca. Under 40 cm⁻¹ the fit can be off by tens of cm⁻¹, and can hide a weak instability.", "A separate calculation of its harmonic spectrum, by frozen waves, found no imaginary mode at its own wavevectors."]}, "run_times": {"this_property": ["Drawing of randomly displaced supercells: 4 s on 4 vCPUs (AMD EPYC).", "r²SCAN single point, 66 runs: from 16 s (84 atoms, 4 k-points) to 4.5 min (140 atoms, 4 k-points) on 4 vCPUs, summing to 68 min.", "r²SCAN single point, 4 runs (140 atoms): from 3 s (4 k-points) to 4 s (6 k-points) on one H100 GPU, summing to 13 s.", "r²SCAN single point, 4 runs: from 9 s (84 atoms, 4 k-points) to 47 s (140 atoms, 6 k-points) on 16 vCPUs, summing to 90 s.", "r²SCAN DFPT permittivity and Born charges with their ground state (28 atoms, 24 k-points, further k-points of its own for the field's response): 76 s on 4 vCPUs (Intel Xeon 6975P-C).", "phono3py and FourPhonon, phonon Boltzmann transport with three-phonon scattering and randomly sampled four-phonon processes, after a fit of force constants to given forces (28 atoms, 210 three-phonon q-points): 7.8 min on 16 vCPUs (AMD EPYC).", "Together these used 7.1 vCPU-hours and 13 s of an H100."]}}